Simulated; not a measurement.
{"formula": "Ti4InC2Se", "space_group": "P-6m2", "property": "Bader charges", "method": {"name": "r²SCAN, with Bader's analysis of the density", "program": "our DFT code", "known_error": "In our tests on over 100 crystals, our DFT code's and VASP's mean charges of an element differed by 0.01 e in the median, and by about 0.3 e at most, in perchlorates, where our DFT code's match a calculation with all the electrons."}, "notes": ["Sites are numbered by element in the order of the structure's list, and are given only where an element's atoms differ by 0.05 e or more.", "A Bader charge is not an oxidation state: in a salt it's usually smaller, and in an alloy it also counts how the atoms share the space.", "Our own script averages the atoms' charges, and gives any maximum of the density on a bond between two like atoms of a non-metal or metalloid to those atoms.", "Electrons between the atoms, as in an electride, count as an atom's unless the density has a maximum there."], "values": {"mean_charges_e": {"Ti": 1.55, "In": -0.82, "C": -2.1, "Se": -1.16}, "charges_of_unlike_sites_e": {"Ti1": 1.6, "Ti2": 1.49}, "mean_basin_volumes_Å3": {"Ti": 9.6, "In": 26.7, "C": 14.0, "Se": 20.8}}, "structure": {"cell": {"a": 3.197, "c": 12.878}, "sites": [["Ti", "2g", 0, 0, 0.3576], ["Ti", "2h", "1/3", "2/3", 0.1867], ["In", "1a", 0, 0, 0], ["C", "2i", "2/3", "1/3", 0.2701], ["Se", "1d", "1/3", "2/3", 0.5]], "relaxed_in": "r²SCAN", "starting_structure": "a calculated one from the Open Quantum Materials Database"}, "ground_state": {"method": "r²SCAN", "program": "our DFT code", "energy_above_hull_meV_per_atom": 9, "magnetic_order": "none"}, "run_times": {"this_property": ["Our DFT code, r²SCAN single point with Bader charges (8 atoms, 1,024 k-points): 35 s on 4 vCPUs (AMD EPYC)."]}}